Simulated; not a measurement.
{"formula": "SrSc2(SeO3)4", "space_group": "P-1", "property": "point defect", "of": {"defect": "O vacancy", "site": ["O", "2i", 0.1489, 0.6528, 0.8983]}, "method": {"name": "DD-RSH-CAM supercell at one k-point, with the atoms held where r²SCAN left them after a search in PBEsol, and corrected for its size", "program": "VASP 6.6.1, with our DFT code for the band gap and the permittivities, and pydefect 0.10.1 for the correction", "known_error": "Seven anion vacancies' levels were 0.2 eV from measured ones on average."}, "notes": ["Only the nearest neighbours are listed, so longer bonds may be left out.", "In our tests on nine oxides of Zn, Cd or main-group metals, DD-RSH-CAM's gap was always wider than the measured one, by 0.7 eV on average. So this gap may be too wide, and levels may lie nearer one edge or both than is given.", "The remaining notes are on the crystal's structure and ground state.", "The gap in r²SCAN is typically 20 to 30% too narrow, by our tests."], "caution": "Some of these results are doubtful; see the notes after them.", "values": {"host_band_gap_eV": 7.43, "stable_charges": null, "transition_levels": [{"charges": "+2/+1", "above_valence_band_eV": 2.88, "below_conduction_band_eV": 4.55}, {"charges": "+1/0", "above_valence_band_eV": 3.67, "below_conduction_band_eV": 3.75}, {"charges": "0/-2", "above_valence_band_eV": null, "below_conduction_band_eV": null}]}, "structure": {"cell": {"a": 5.323, "b": 7.026, "c": 7.769, "alpha": 85.86, "beta": 89.14, "gamma": 84.6}, "sites": [["Sr", "1a", 0, 0, 0], ["Sc", "1b", 0, 0, 0.5], ["Sc", "1e", 0.5, 0.5, 0], ["Se", "2i", 0.0111, 0.5472, 0.7337], ["Se", "2i", 0.478, 0.1924, 0.6921], ["O", "2i", 0.023, 0.7098, 0.5642], ["O", "2i", 0.1489, 0.6528, 0.8983], ["O", "2i", 0.2365, 0.9385, 0.2835], ["O", "2i", 0.2837, 0.0168, 0.6795], ["O", "2i", 0.3016, 0.4285, 0.2198], ["O", "2i", 0.4161, 0.2388, 0.9029]], "relaxed_in": "r²SCAN", "starting_structure": "a guess, made by putting other elements into another crystal's structure, and relaxing or resizing it with learned potentials"}, "ground_state": {"method": "r²SCAN", "program": "our DFT code", "energy_above_hull_meV_per_atom": 2, "magnetic_order": "none"}, "notes_on_the_results": {"notes": ["Charges from +2 to −2 were calculated, in a supercell of 76 atoms whose images lie 10.6 Å apart. There, at one mean-value k-point, away from Γ, VASP relaxed twelve defect structures with PBEsol, and then, with r²SCAN, the best at each charge that the defect held. A relaxation stops, often at its first step in the second functional, once it is predicted to gain under 4 meV more in the first or 8 meV in the second, and that gain is counted. One that runs out of steps may have up to 50 meV left. The size correction (after Kumagai and Oba) uses a static permittivity of 9 to 46 by axis. Of three sites it is on the one that is lowest at a charge of +2, by 0.16 and 0.37 eV in PBEsol. Its other charges were started only there, and on another site its levels may differ. Of the six sites that O has, only three were calculated.", "VASP then ran DD-RSH-CAM on five of the defect's structures and on the perfect cell, with the atoms held. Those are the states that were stable in r²SCAN or might become so, and the hybrid hasn't tested any other charge. The valence-band top is the perfect cell's highest level, moved by r²SCAN's step from its k-point to the true top, and the gap of 7.4 eV is DD-RSH-CAM's by our DFT code. DD-RSH-CAM's share of exact exchange falls from 100% at short range to 30% at long range, which is the inverse of the crystal's electronic permittivity, and is half way between at 0.4 Å.", "The study in r²SCAN has these doubts. At a charge of −2, but for the move of the conduction-band bottom to HSE06's, electrons are bound hardly more deeply than in the perfect crystal, if at all, and may lie on the host. So that charge isn't counted. Whether a charge more negative than 0 is stable isn't known, since that turns on an energy that this method can't give. The hybrid ran only on its structures, so a level beside a charge of −2 isn't settled here either.", "As the Fermi level rises through the gap, the defect's charge seems to go from +2 to +1, then 0, then −2. (+2/+1) lies 2.88 eV above the valence-band top and 4.55 eV below the conduction-band bottom. (+1/0) lies 3.67 eV above the valence-band top and 3.75 eV below the conduction-band bottom. (0/−2) isn't settled, and came out 4.99 eV above the valence-band top and 2.43 eV below the conduction-band bottom. It takes more than one electron at once (negative U), and there the charge −1 lies 0.95 eV higher.", "Counting from the valence-band top, the study from r²SCAN's energies, in HSE06's gap of 5.6 eV, has (+2/+1) at 1.97 eV; (+1/0) at 2.49 eV; (0/−2) at 3.65 eV. That puts (+2/+1) 3.66 eV, (+1/0) 3.14 eV and (0/−2) 1.98 eV below HSE06's conduction-band bottom. Not all of that study's levels are settled.", "At a charge of +2, its nearest Se (at first 1.73 Å away) moves about 0.8 Å outwards. At a charge of +1, with one unpaired electron and 77% of the atoms' spin on one Se and one O, its nearest Se (at first 1.73 Å away) moves about 0.05 Å inwards. At a charge of 0, its nearest Se (at first 1.73 Å away) moves about 0.2 Å inwards. At a charge of −2, one O atom nearby moves 1.2 Å away from the site, and then has 1 Se at 1.88 Å and 1 Sc at 1.95 Å.", "At a charge of −2, DD-RSH-CAM leaves a force of 2.1 eV/Å, net of any in the perfect cell, on an atom, so that state might gain up to some tenths of an eV by relaxing."]}, "run_times": {"this_property": ["Our DFT code, r²SCAN DFPT permittivity and Born charges with their ground state (19 atoms, 36 k-points, further k-points of its own for the field's response): 28 s on 16 vCPUs (Intel Xeon).", "Our DFT code, RPA@r²SCAN dielectric matrix at one q-point with its ground state (19 atoms, 2 k-points, 1,203 empty bands, 150 eV screening cutoff): 18 s on 16 vCPUs (AMD EPYC).", "Our DFT code, DD-RSH-CAM single point (19 atoms, 24 k-points): 72 s on 16 vCPUs (AMD EPYC).", "Our DFT code, DD-RSH-CAM's screened stand-in single point with band energies (19 atoms, 24 k-points, bands at 4 k-points): 2.2 min on 16 vCPUs (AMD EPYC).", "Our DFT code, r²SCAN single point (19 atoms, 36 k-points): 10 s on 4 vCPUs (Intel Xeon).", "Our DFT code, HSE06 single point with band energies (19 atoms, 24 k-points, bands at 4 k-points): 1.9 min on 16 vCPUs (AMD EPYC).", "Our DFT code, r²SCAN single point with band energies (19 atoms, 64 k-points, bands at 4 k-points): 9 s on 16 vCPUs (AMD EPYC).", "Our DFT code, r²SCAN DFPT Γ-point phonons, permittivity and Born charges with their ground state (19 atoms, 36 k-points, further k-points of its own for the field's response): 46 s on 16 vCPUs (AMD EPYC).", "pydefect, finite-size charge corrections, 18 runs: 2 to 5 s each on 4 vCPUs, summing to 49 s.", "Its runs, timed or not, include those on the perfect crystal, and the semilocal search for the defect's structures."]}}